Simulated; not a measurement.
{"formula": "CeAgAs2", "space_group": "P4/nmm", "property": "relaxed structure and formation energy", "method": {"name": "r²SCAN", "program": "dft", "known_error": "On compounds other than oxides and halides in our tests, it missed measured formation enthalpies by 0.06 eV per atom and volumes by 1.6% on average."}, "notes": ["A learned potential took the relaxation's first steps, and DFT finished it. No distortion of lower symmetry was looked for, except any that an order of spins or orbitals brings, so the crystal may be unstable against one.", "The hull is built from a list of measured and predicted phases of these elements, in the same method. Most of those were relaxed by a learned potential and then loosely by DFT, which in a few left the potential's cell as it was.", "In our tests the cohesive energies of 22 transition metals missed by 0.4 eV per atom on average, and a compound carries its elements' errors in proportion.", "The states at the Fermi level are averaged over about 0.1 eV.", "A label such as As1 counts that element's sites, in the structure's order.", "The formation energy is relative to fcc Ce, fcc Ag and black As (not its usual form).", "A real form can lie above another if it is made at high pressure or temperature. DFT can also misrank two forms, as r²SCAN puts rutile above anatase, and hcp Co above bcc.", "r²SCAN leaves the 4f electron of trivalent Ce at the Fermi level, which can make an insulator a metal. A partly filled 4f shell has several states in r²SCAN, and a calculation can end in one that is up to 0.1 eV per atom above the lowest.", "r²SCAN can give a metal moments that are too large, or that the real one lacks, and can choose the wrong order.", "The moment on Ce is the spin alone, without the orbital moment, which opposes the spin and is usually larger."], "caution": "Some of these results are doubtful; see the notes after them.", "values": {"formation_energy_eV_per_atom": -0.907, "energy_above_hull_meV_per_atom": 6, "cohesive_energy_eV_per_atom": 4.05, "band_gap_eV": 0.0, "states_at_fermi_level_per_eV_per_atom": 0.87, "unenhanced_sommerfeld_coefficient_mJ_per_K2_per_mol_of_atoms": 2.05, "density_g_per_cm3": 7.62, "volume_Å3_per_atom": 21.68, "magnetic_order": "antiferromagnetic", "kind_of_order_is_decided_in_this_method": false, "net_moment_μB_per_formula_unit": 0.0, "dimensions_of_bonding": 3, "is_polar": false, "nearest_neighbours_Å": {"Ag–As": 2.77, "As–As": 2.87, "Ce–As": 3.04}, "neighbours": {"Ce": "8 As (4 at 3.04 and 4 at 3.12 Å) and 4 Ag at 3.54 Å", "Ag": "4 As at 2.77 Å, 4 Ag at 2.87 Å and 4 Ce at 3.54 Å [AgAs₄ tetrahedron, angles 94 to 118°]", "As1": "4 As at 2.87 Å and 4 Ce at 3.12 Å", "As2": "4 Ag at 2.77 Å and 4 Ce at 3.04 Å"}, "lowest_mixture_of_other_formulas": [{"formula": "CeAs", "space_group": "Fm-3m", "share_of_atoms": 0.5, "formation_energy_eV_per_atom": -1.752, "structure_is_from": "the Materials Project"}, {"formula": "Ag", "share_of_atoms": 0.25}, {"formula": "As", "share_of_atoms": 0.25}], "energy_above_that_mixture_meV_per_atom": -31}, "measured": ["Measured at an unlisted temperature, in space group Pbcm: a = 5.785 Å, b = 21.066 Å and c = 5.759 Å (Demchyna et al., Zeitschrift für anorganische und allgemeine Chemie, 2004; COD 1509201). The relaxed volume is 1.1% smaller. The relaxed crystal is more symmetric than the measured one: its cell's shape differs by strains of up to 0.5%, and its atoms are displaced by up to 0.22 Å. The measured crystal has four times as many atoms in its primitive cell.", "The measured magnetic order is antiferromagnetic, down to 1.8 K, by magnetic susceptibility and magnetisation, on a single crystal, for the crystal whose published structure has space group Pbcm (Mondal et al., arXiv:1807.07265, 2018).", "The measured Néel temperature is 6 K, the upper of two transitions, by magnetic susceptibility, on a single crystal, for the crystal whose published structure has space group Pbcm (Mondal et al., arXiv:1807.07265, 2018).", "Another published value of the Néel temperature is 4.9 K, from the heat capacity, on a single crystal, though others report a first transition at 6 K, for the crystal whose published structure has space group Pbcm (Szlawska et al., Materials, 2020).", "The measured Sommerfeld coefficient is 50 mJ/K² per mole of formula units, in the antiferromagnetic state, at a low temperature, from the heat capacity, on a single crystal, for the crystal whose published structure has space group Pbcm (Szlawska et al., Materials, 2020).", "A real order can be non-collinear, or repeat over a longer distance than any of the few arrangements that are calculated.", "Measured on CeAgAs2 (Pbcm): Sommerfeld coefficient 12.5 mJ/(K² mol of atoms) (in the antiferromagnetic state, at a low temperature, from the heat capacity, on a single crystal).", "Measured on CeAgAs2 (orthorhombic ordered variant of HfCuSi2 type, Pbcm): saturation moment per atom 0.3 μB (single crystal, in a saturating field, 2 K, isothermal magnetisation).", "Measured: volume 21.88 Å³/atom (diffraction)."], "structure": {"origin_choice": 2, "cell": {"a": 4.055, "c": 10.549}, "sites": [["Ce", "2c", 0.25, 0.25, 0.2748], ["Ag", "2a", 0.75, 0.25, 0], ["As", "2b", 0.75, 0.25, 0.5], ["As", "2c", 0.25, 0.25, 0.8211]], "relaxed_in": "r²SCAN", "before_relaxation": {"source": "a calculated one from the Materials Project", "space_group": "P4/nmm", "origin_choice": 2, "cell": {"a": 4.069, "c": 10.411}, "sites": [["Ce", "2c", 0.25, 0.25, 0.2761], ["Ag", "2a", 0.75, 0.25, 0], ["As", "2b", 0.75, 0.25, 0.5], ["As", "2c", 0.25, 0.25, 0.8191]]}}, "notes_on_the_results": {"notes": ["The crystal lies 6 meV per atom above another structure of this formula, one from the Materials Project in space group Pmma. That structure has a formation energy of −0.913 eV per atom and 21.8 Å³ per atom, and is listed with 32 atoms in its primitive cell. On its own mesh of k-points, that structure's gap is zero in r²SCAN (a full calculation may find another magnetic order, and a gap that differs by about 1 eV).", "The relaxed crystal is itself among the listed phases, one from the Materials Project, and the Materials Project or the COD lists a sample in its space group.", "The magnetic order is undecided, since the states that were compared may fill their orbitals differently."]}, "run_times": {"relaxation_and_ground_state": ["r²SCAN single point, 7 runs: from 27 s (8 atoms, 256 k-points, light settings) to 2.2 min (8 atoms, 576 k-points, spin-polarised) on 4 vCPUs (AMD EPYC), summing to 8.2 min.", "r²SCAN single point, 3 runs (16 atoms, spin-polarised): from 41 s (128 k-points, light settings) to 2.5 min (280 k-points) on 16 vCPUs (AMD EPYC), summing to 5.2 min.", "r²SCAN relaxation, 4 runs (spin-polarised): from 65 s (8 atoms, 256 k-points, 5 steps) to 9.2 min (16 atoms, 128 k-points, 7 steps) on 16 vCPUs (AMD EPYC), summing to 18 min.", "r²SCAN single point with band energies (16 atoms, 280 k-points, bands at 150 k-points, spin-polarised): 3.7 min on 16 vCPUs (AMD EPYC).", "Together these used 7.7 vCPU-hours."]}}